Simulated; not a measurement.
{"formula": "Ag2V2O7", "space_group": "C2/m", "property": "effective masses", "method": {"name": "r²SCAN without spin–orbit coupling or phonons, as the bare bands' conductivity masses, averaged over each edge's carriers at 300 K", "program": "The DFT code and BoltzTraP2 26.3.1", "known_error": "We have no test on magnets or on bands as narrow as its holes', whose masses depend strongly on the functional, and whose real carriers often hop as small polarons."}, "notes": ["A carrier's mass is the harmonic mean over directions.", "The distance to the next band is the least at one k-point, among the states within 0.1 eV of the edge.", "The moments are held in their order, which a real crystal may have lost at 300 K. Another order, even of nearly the same energy, can halve or double a heavy mass.", "Coordinates of k are in the reciprocal axes of the conventional cell.", "The remaining notes are on the crystal's structure and ground state.", "r²SCAN can choose the wrong magnetic order, or give one to a crystal that really has none."], "caution": "Some of these results are doubtful; see the notes after them.", "values": {"electron_mass_mₑ": 1.6, "electron_masses_by_direction_mₑ": {"along b": 0.72, "at 4° from the normal to the ab plane": 2.4, "at 4° from a": 8.1}, "electron_density_of_states_mass_mₑ": 3.1, "effective_density_of_conduction_states_at_300_K_per_cm3": 1.4e+20, "conduction_bottom_at": "near k = (0.21, 0, 0.06)", "distance_to_the_next_conduction_band_of_its_spin_eV": 2.16, "hole_mass_mₑ": 3.6, "hole_masses_by_direction_mₑ": {"along b": 1.8, "at 21° from [101]": 5.0, "at 5° from [10−1]": 12}, "hole_density_of_states_mass_mₑ": 8.5, "effective_density_of_valence_states_at_300_K_per_cm3": 6.3e+20, "valence_top_at": "near k = (0.67, 0, −0.37)", "distance_to_the_next_valence_band_of_its_spin_eV": 0.32}, "structure": {"cell": {"a": 7.785, "b": 8.852, "c": 4.986, "beta": 109.81}, "sites": [["Ag", "4g", 0, 0.3094, 0], ["V", "4i", 0.2008, 0, 0.4148], ["O", "2c", 0, 0, 0.5], ["O", "4i", 0.3827, 0, 0.7373], ["O", "8j", 0.2046, 0.1556, 0.2255]], "relaxed_in": "r²SCAN", "starting_structure": "a calculated one from the Alexandria database"}, "ground_state": {"method": "r²SCAN", "program": "dft", "energy_above_hull_meV_per_atom": 59, "magnetic_order": "antiferromagnetic"}, "notes_on_the_results": {"notes": ["The gap of these bands, 0.52 eV, is well under HSE06's, 1.88, so their edges may be other states than the real ones, or have other shapes.", "The remaining notes are on the crystal's structure and ground state.", "Another structure of this formula, one built by analogy with a form of Cu₂V₂O₇, in space group C2/c, lies 6 meV per atom below the crystal.", "Without a U, the gap in r²SCAN of a compound with moments on an open d shell can be several times too narrow."]}, "run_times": {"this_property": ["r²SCAN single point with band energies, 6 runs (11 atoms, 288 k-points, spin-polarised): from 11 s (bands at 2 k-points) to 53 s (bands at 259 k-points) on 16 vCPUs (AMD EPYC), summing to 3.6 min.", "BoltzTraP2, band interpolation and Boltzmann transport (11 atoms, 6 bands, 605 irreducible k-points): 11 s on 4 vCPUs (AMD EPYC).", "Together these used 58 vCPU-minutes."]}}